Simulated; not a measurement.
{"film": "Ni2Si", "face": "δ-Ni₂Si(100)", "precursor": "Ni(tmeda)Cl2", "co_reactants": ["SiH3CH3"], "abbreviations": {"tmeda": "tetramethylethylenediamine, C6H16N2"}, "about": "A calculated cycle of thermal atomic layer deposition (ALD), in growth on one face of the film itself, so it says nothing of nucleation on another material. Its values are calculated, and use a measurement only where they say so. The precursor and the process may never have been tried, and volatility wasn't calculated. * marks an adsorbed species, (g) a gas and (s) a solid. Formulas show which atoms are joined, and no multiple bonds.", "caveat": "In rev-vdW-DF2's tests of this slab with Cl, CO and an adatom, a finer k-mesh than the energies' moved an energy of adsorption by up to 0.007 eV (0.5%), a wider cell (where the site was the same) by 0.009 eV (0.7%), and more held layers by 0.07 eV (5.0%), where the percentages are of those energies' mean size. The film is taken to be this form of the crystal, though it may grow in another, or be amorphous.", "series": ["Thermal ALD on δ-Ni₂Si(100) with SiH3CH3, in which the metal's precursor changes", "Thermal ALD on δ-Ni₂Si(100) from Ni(tmeda)Cl2, in which the co-reactant changes", "Thermal ALD from Ni(tmeda)Cl2 and SiH3CH3, in which the film or its face changes"], "conditions": "Ni(tmeda)Cl2 at 10 Pa for 2 s, then SiH3CH3 at 100 Pa for 10 s, each followed by 5 s in vacuum.", "method": {"slab": "The slab was cut from the crystal at rev-vdW-DF2's lattice (a = 5.016, b = 3.715, c = 7.040 Å), and is 6.9 Å thick, with its lowest 44% of atoms held and Ni outermost. In rev-vdW-DF2 it had the lowest surface energy, by only 1 to 3%, of 57 endings of 9 low-index faces that aren't polar, each in its smallest cell, at chemical potentials midway between those of the film's equilibria with its two neighbouring solids.", "dft": "Plane-wave PAW DFT in our DFT code. Each adsorbed fragment and each step was calculated alone on a slab about 11 to 14 Å wide. Learned potentials proposed poses and paths, and rev-vdW-DF2 gave the structures and the adsorbates' harmonic vibrations. r²SCAN+rVV10, optB88-vdW and RPBE are single points on those. optB88-vdW is close kin to rev-vdW-DF2, so their agreement shows little. RPBE has no dispersion, and can leave a molecule unbound on those structures, which acts as a false barrier to its landing, so its kinetics means little for bulky precursors.", "network": "The steps were listed by rule: the loss of each ligand, the scissions of small fragments, chosen transfers of H and of ligands, and the ways to volatile products. A step outside that list may be faster. A metal complex or silane that any of our cycles doses is taken only in the pose in which it lands, even where a step makes it on the face. Some have a form that is lower by 0.2 to about 2 eV, so such a step can be far too slow. A larger ligand breaks down only by the one or two routes that a rough search with the learned potential PET-MAD found easiest, and takes H in one order. That choice matters: for one Ru precursor, adding other cycles' carbon fragments cut the growth 7 to 600 times, and the precursor's own deposition thousands of times.", "rates": "Harmonic transition-state theory, on the adsorbates' own modes less a saddle's lowest, with those under 50 cm⁻¹ raised to that, and ideal gases with their full entropy. There's no tunnelling, and equivalent paths count once. Diffusion and a molecule's landing in its adsorbed state are assumed to have no barrier. An atom joins or leaves a solid, with no barrier, as a bare adatom. On a flat face a lone one usually lies well above the solid, so the last ligand may leave more easily at a real step or island. A metal atom can also do so with one of the face's O, as at a kink, and in a further run with one halogen. Either can give etching, which may or may not be real. Where DFT's layers of a compound film's own elements, or of Al or Zn, gather into islands, atoms also pass straight between those and the solids, which can speed etching as well as growth, though a step's values are a lone adatom's. Other atoms first have to leave theirs.", "simulation": "Our own mean-field rate equations, with 15 sites a nm² and nothing fitted to measurements, ran from the clean face for up to 100 cycles. Residues can go on building up for thousands, so even a growth that isn't marked as still changing may later fall, or stop. By-products never return, one with a metal, Si or B but no C or H leaves no faster than its vapour pressure in that functional allows (where it isn't also a reactant, and the calculated solids and 100 Pa of O2 can make it up; RPBE's is often many powers of ten above the others', and can give false etching), and the face keeps its structure. In a cycle, residues stay on top and block the face, and a solid that their chemical potentials favour is only noted. The precursor was also run by itself, on the steps that all its cycles on this face share, and once more with its metal's carbides, nitrides, oxides and phosphides free to grow and one atomic layer of the film within reach. Any carbon of its own can also become graphite, with no barrier, in a third such run, and in no other. In those three its own O, and its N except on a nitride, are crowded as its other fragments are. No other solid has a surface of its own, so the model can miss the growth of an oxide that ends a real window. The cycles ended sooner only where they repeated exactly, or were very slow to integrate. Any others are marked as still changing if their deposit varied by over 5% plus 0.005 atoms a nm² in the last 30, unless they swing. A swing's mean can depend on the time steps. The metal and each calculated compound of the film's two elements can grow, with no barrier to nucleation or to mixing, though a bare metal atom reaches a compound only through its pure solid, and one atomic layer of the earlier film can react in each cycle, or in the whole of a reactant's run by itself. Many windows rest on that depth. Si or B that nothing takes up stays adsorbed, so its dose limits itself by assumption. Bare foreign adatoms that are under 1e-20 a site name no solid, unless the face also holds islands of them, or bare carbon chains.", "crowding": "A fragment's binding weakens as in DFT's layers of it, or of one with the same two or more atoms other than H, and steeply beyond the densest, which a small cell can make too sharp for a large ligand. Any other, and NH3, is raised by the layer's spreading pressure times its van der Waals footprint, and if it's volatile by at most its binding. Any attraction in DFT's layers is left out, unless single atoms gather into islands. A gas with a calculated vapour pressure counts as volatile above 1e-4 Pa, a sharp switch that can itself start or stop the growth. Only this cycle's own layers lend their curves, so another cycle on this face may crowd the same fragment differently. A molecule that may lie on top of the layer takes almost no room, so one that evaporates slowly can pile up past a layer. A metal complex's saddle is raised as its reactants are, and any other by the mean of its two sides. There are no hydrogen bonds between unlike species, so NH3 and H2O are hindered too much. In 5678 of our rev-vdW-DF2 calculations of a fragment or a saddle in a layer of another, made after this rule was chosen, the mean rise was 0.52 eV, and 0.80 eV by this rule, whose mean error was 0.50 eV (77% of the rises' mean size). 40% of those layers were of O, CO, Cl or F, and 75% on pure metals. A full layer can jam, since a step's products need their whole size in it, which can give a false lack of growth. Growth can be very sensitive to those sizes: making one residue 7% smaller cut one cycle's a hundredfold, and giving fragments that differ only in H their own sizes, in place of one, moved some onsets by over 200 K, in several functionals alike. The model also assumes that H crowds only H, that bare metal atoms crowd only each other, that a co-reactant's own O, N, halogen, Si, B, Al or Zn species crowd only each other (but for O beside a halide or oxide precursor), and that all the rest crowd each other. In DFT's layers those groups do crowd each other. The assumption stands in for a real layer's defects and for reactions on top of it, so the groups' amounts can add up to more than a real face holds. One further run has a single group. Where a layer was calculated in two cells, and its lone fragment binds more strongly in the wider one than in the narrower, that gain is left out, as is any smaller repulsion."}, "checks_against_measurements": ["This model missed our pass mark against published processes (70% of each outcome right, and temperatures within 50 K, better than guessing their median and 75% in order). So did an earlier version, whose cases guided its changes. It ran at its own doses, on flat faces, and is fitted to no case, but wasn't built blind to any. Growth counted, self-limited or not, at any temperature that the paper tried, unless one foreign solid stayed favoured. The figures are rev-vdW-DF2's. Its new cases are too few for a pass. Of 6 processes that grew the metal, it grew it in 3, but all of those are just old cases with one more dose. In 6 that grew an oxide or a nitride, it grew no metal, but nothing else either. For 7 precursors, its temperatures of decomposition were a mean 219 K from the published ones (42% of the absolute temperature; +162 K with its sign), or 120 K (23%; +40 K) if their carbon can become graphite, against 85 K for guessing their median. Many of the published ones are only upper bounds, and one is disputed. On the old cases, which are no test of the changes, it grew the metal in 19 of the 24 that did (RPBE in 4, and rev-vdW-DF2 in 2 if every adsorbate crowds every other), and wrongly in 3 of the 11 that didn't. It was off by 78 K (16%; +58 K) in 18 lowest reported temperatures of growth, against 47 K for guessing, and by 267 K (50%; +255 K) in 8 of decomposition, or 126 K (24%; +37 K) with graphite, against 86 K. Temperatures outside 50 to 650 °C count as those ends, and without graphite 9 of the 15 precursors didn't decompose below 650 °C. Most of the processes that grew the metal burn the ligands of Ru, Rh or Ir, and none confirms the model's growth from a chloride, or of a silicide or an aluminide.", "Against the tabulated enthalpies of 26 whole reactions of 12 precursors (halides, carbonyls and RuO₄), for each molecule of precursor, the mean absolute error was 1.57 eV (47% of the mean size) in rev-vdW-DF2, 1.59 (47%) in r²SCAN+rVV10, 1.94 (57%) in optB88-vdW and 1.76 (52%) in RPBE. Every one was too far uphill in every method, so the methods' spread doesn't show this error. VASP repeated three of them in all but RPBE, and was a further 0.05 to 0.36 eV uphill (2% to 13% of the error). In rev-vdW-DF2, 93 differences between them of over 0.3 eV (5.1 on average) were 15% off, and 95% had the right sign. So rev-vdW-DF2 missed our pass mark (0.5 eV and 15%). For 3 that burn two precursors' ligands, the mean absolute error was 5.53 eV (8.9% of the mean size) in rev-vdW-DF2, 4.46 (7.1%) in r²SCAN+rVV10, 5.67 (9.1%) in optB88-vdW and 4.88 (7.8%) in RPBE. So rev-vdW-DF2 missed our pass mark (the same).", "Against 15 barriers of small molecules on Ru, Rh, Ir and NiAl, derived from measurements (three are those of functionals that match molecular beams, one of them RPBE), the mean absolute error was 0.41 eV (46% of the mean size) in rev-vdW-DF2, 0.50 (55%) in r²SCAN+rVV10, 0.35 (39%) in optB88-vdW and 0.16 (18%) in RPBE. On average rev-vdW-DF2 put the 7 from the gas 0.56 eV (77%) too low, the 5 splittings on the surface 0.29 eV (31%) too low and the 3 recombinations 0.28 eV (22%) too high. In rev-vdW-DF2, 29 differences between them of over 0.2 eV (0.87 on average) were 58% off, and 86% had the right sign. So rev-vdW-DF2 missed our pass mark (0.2 eV and 25%, with differences under 50% off and 85% right in sign). RPBE met it. Trends between faces are barely tested. No measured case had a halogen, a precursor or a large ligand, or was on Mo or a silicide.", "Against 9 binding energies of H, O and small molecules on Ru, Rh and Ir, derived from measurements, the mean absolute error was 0.33 eV (29% of the mean size) in rev-vdW-DF2, 0.49 (43%) in r²SCAN+rVV10, 0.33 (29%) in optB88-vdW and 0.29 (25%) in RPBE. In rev-vdW-DF2, all of them were too strong. RPBE's error is mostly that of NH₃ and two alkanes, which it binds too weakly or not at all. In rev-vdW-DF2, 7 differences between them of over 0.2 eV (0.61 on average) were 25% off, and 100% had the right sign. So rev-vdW-DF2 missed our pass mark (0.2 eV and 25%, with differences under 50% off and 85% right in sign). Trends between faces are barely tested. No measured case had a halogen, a precursor or a large ligand, or was on Mo or a compound."], "this_network": {"fragments": 94, "steps": {"with a saddle": 140, "with an estimated top": 2, "dropped, since a fragment of theirs falls apart by itself": 1}, "layers": 18}, "how_steps_are_given": "Each functional's list is the reaction energy and the barrier (electronic, in eV), and log10 of the rate constant per second at 200, 300 and 400 °C. All are for the bare face, and count from reactants that lie apart, so crowding changes them. A rate is the constant times each reactant's coverage, and a landing's is for one site at its dose's pressure. The bonds and the prefactor are rev-vdW-DF2's, and the prefactor goes with the electronic barrier at 300 °C. The lists of fastest steps rank only scissions, chosen transfers and desorption, and not additions or most other reverse steps, which may be faster.", "cycle": {"simulation": "rev-vdW-DF2's at 175 °C", "outcome": "self-limited growth, off the film's composition, with solid C favoured; a dose converts or removes nearly all of the main solid within reach, so the amounts may depend on that assumed depth", "its last cycle's balance for each Ni atom, to two figures, without traces but with side reactions, which an endless supply of gas can make huge": "Ni(tmeda)Cl2(g) + 2.7 SiH3CH3(g) → NiSi2(s) + 0.99 tmeda(g) + 0.051 SiCl3CH3(g) + 0.24 SiCl4(g) + 0.14 SiHCl3(g) + 0.23 SiCl2(g) + 0.097 C2H4(g) + 2.8 H2(g) + 2.4 CH4(g)", "doubt": "For its gases to leave at 175 °C, the model's crowding has to weaken their binding: SiCl2's by at least 1.0 eV. On a real face they may stay, or react in another way.", "route": "One closed route along that cycle's net flows, for one unit of NiSi2. Others run beside it, so its net reaction needn't be the balance.", "net": {"reaction": "Ni(tmeda)Cl2(g) + 5/2 SiH3CH3(g) → NiSi2(s) + tmeda(g) + 1/2 SiCl4(g) + 5/2 H2(g) + 5/2 CH4(g)", "electronic energy, and free energy at 200, 300 and 400 °C with each gas at 1 bar, in eV": {"rev-vdW-DF2": [-2.98, -4.63, -4.96, -5.29], "r²SCAN+rVV10": [-2.33, -3.99, -4.31, -4.64], "optB88-vdW": [-2.52, -4.17, -4.5, -4.83], "RPBE": [-2.82, -4.48, -4.8, -5.13]}, "agreement": "The functionals agree on the sign at 300 °C, where they differ by up to 0.65 eV, or 14% of its mean size.", "by_other_methods": {"about": "Enthalpy at 298 K, partly from measurement. The gases and the solid's free atoms are in each method, in Gaussians, with rev-vdW-DF2's vibrations. The atoms condense by their elements' measured enthalpies of sublimation (CRC Handbook, 2000), and a compound forms from its elements in rev-vdW-DF2. It has no spin–orbit coupling, whose lowering of a heavy atom would put deposition further downhill. No rate or simulation uses it. Against the tabulated enthalpies of 12 reductions of gaseous halides and oxides by H₂, the mean absolute error was 0.46 eV (20% of the mean size) in ωB97M-V, 0.55 (23%) in ωB97M(2) and 0.35 (15%) in CCSD(T). So ωB97M-V missed our pass mark (0.5 eV and 15%). On the 26 reactions by which the slabs' methods were checked, the mean absolute error was 0.72 eV (21% of the mean size) in ωB97M-V, 0.85 (25%) in ωB97M(2) and 0.32 (9.4%) in CCSD(T). On the 3 that burn ligands, the mean absolute error was 1.68 eV (2.7% of the mean size) in ωB97M-V, 1.68 (2.7%) in ωB97M(2) and 0.32 (2.1%) in CCSD(T) (on the 1 that gave a value). No scored case had Rh or Ir. The double hybrid ωB97M(2) can break down on Ni and Co complexes: it gives 4.0 eV for Ni(CO)4 → Ni + 4 CO, over twice CCSD(T)'s 1.9. No scored case had Co.", "enthalpy_at_25_°C_eV": {"CCSD(T)": -2.19, "ωB97M-V": -2.24, "ωB97M(2)": -2.02}}}, "doses": [{"dose": "Ni(tmeda)Cl2", "sum": "Ni(tmeda)Cl2(g) + 0.8871 Si* → 0.03226 Ni31Si12(s) + tmeda(g) + 1/2 SiCl4(g)", "steps": [{"step": "Ni(tmeda)Cl2(g) → Ni(tmeda)Cl2*", "rev-vdW-DF2": [-2.59, 0.0, 3.7, 3.7, 3.6], "r²SCAN+rVV10": [-2.32, 0.0, 3.7, 3.7, 3.6], "optB88-vdW": [-2.69, 0.0, 3.7, 3.7, 3.6], "RPBE": [-0.89, 0.0, 3.7, 3.7, 3.6]}, {"step": "Ni(tmeda)Cl2* → NiCl2* + tmeda*", "note": "Its top isn't a converged saddle, but is held where a learned potential's was.", "rev-vdW-DF2": [-1.69, 11.0, 11.4, 11.7], "r²SCAN+rVV10": [-1.7, 0.0, 13.0, 13.1, 13.1], "optB88-vdW": [-1.54, 0.2, 11.4, 11.7, 11.9], "RPBE": [-1.35, 0.24, 11.0, 11.4, 11.6], "log10_prefactor": 13.4}, {"step": "tmeda* → tmeda(g)", "rev-vdW-DF2": [2.47, 2.47, -5.6, -1.3, 1.7], "r²SCAN+rVV10": [2.81, 2.81, -9.2, -4.2, -0.8], "optB88-vdW": [2.56, 2.56, -6.5, -2.0, 1.1], "RPBE": [0.77, 0.77, 12.6, 13.1, 13.1], "log10_prefactor": 20.5}, {"step": "NiCl2* → NiCl* + Cl*", "rev-vdW-DF2": [-0.18, 0.22, 10.5, 10.9, 11.2], "r²SCAN+rVV10": [-0.25, 0.22, 10.4, 10.8, 11.1], "optB88-vdW": [-0.13, 0.24, 10.2, 10.7, 11.0], "RPBE": [-0.12, 0.22, 10.4, 10.8, 11.1], "bonds_at_the_saddle": "Ni–Cl 2.87 Å", "log10_prefactor": 12.8}, {"step": "NiCl* → Ni* + Cl*", "rev-vdW-DF2": [0.12, 0.25, 9.9, 10.3, 10.7], "r²SCAN+rVV10": [0.35, 8.9, 9.5, 10.0], "optB88-vdW": [0.05, 0.2, 10.4, 10.8, 11.1], "RPBE": [0.07, 0.21, 10.3, 10.7, 11.0], "bonds_at_the_saddle": "Ni–Cl 3.02 Å", "log10_prefactor": 12.6}, {"step": "Ni* → Ni(s)", "reaction_energy_eV": {"rev-vdW-DF2": -0.06, "r²SCAN+rVV10": -0.2, "optB88-vdW": -0.02, "RPBE": 0.08}}, {"step": "1/2 Ni(s) + Si* → 1/2 NiSi2(s)", "times": "2", "reaction_energy_eV": {"rev-vdW-DF2": -0.05, "r²SCAN+rVV10": -0.16, "optB88-vdW": -0.03, "RPBE": 0.04}}, {"step": "NiSi2(s) → NiSi(s) + Si*", "reaction_energy_eV": {"rev-vdW-DF2": -0.44, "r²SCAN+rVV10": -0.28, "optB88-vdW": -0.45, "RPBE": -0.49}}, {"step": "2 NiSi(s) → Ni2Si(s) + Si*", "times": "1/2", "reaction_energy_eV": {"rev-vdW-DF2": -0.07, "r²SCAN+rVV10": -0.05, "optB88-vdW": -0.05, "RPBE": -0.2}}, {"step": "31/7 Ni2Si(s) → 2/7 Ni31Si12(s) + Si*", "times": "0.1129", "reaction_energy_eV": {"rev-vdW-DF2": 0.79, "r²SCAN+rVV10": 0.94, "optB88-vdW": 0.69, "RPBE": 0.68}}, {"step": "Cl* + Si* → SiCl*", "times": "1/2", "rev-vdW-DF2": [0.21, 0.54, 7.1, 8.1, 8.8], "r²SCAN+rVV10": [0.26, 0.58, 6.7, 7.8, 8.5], "optB88-vdW": [0.17, 0.53, 7.2, 8.2, 8.9], "RPBE": [-0.03, 0.49, 7.6, 8.5, 9.2], "bonds_at_the_saddle": "Si–Cl 2.28 Å", "log10_prefactor": 12.8}, {"step": "SiCl* + Cl* → SiCl2*", "times": "1/2", "rev-vdW-DF2": [0.13, 0.24, 9.9, 10.3, 10.6], "r²SCAN+rVV10": [0.01, 0.18, 10.5, 10.8, 11.1], "optB88-vdW": [0.16, 0.25, 9.8, 10.2, 10.5], "RPBE": [0.35, 0.44, 7.7, 8.5, 9.1], "bonds_at_the_saddle": "Si–Cl 2.75 Å", "log10_prefactor": 12.4}, {"step": "SiCl2* + Cl* → SiCl3*", "times": "1/2", "rev-vdW-DF2": [0.22, 0.44, 7.8, 8.7, 9.2], "r²SCAN+rVV10": [0.31, 0.43, 7.9, 8.7, 9.3], "optB88-vdW": [0.08, 0.44, 7.7, 8.6, 9.2], "RPBE": [0.03, 0.42, 8.0, 8.8, 9.3], "bonds_at_the_saddle": "Si–Cl 2.92 Å", "log10_prefactor": 12.5}, {"step": "SiCl3* + Cl* → SiCl4*", "times": "1/2", "rev-vdW-DF2": [1.15, 1.55, -4.1, -1.2, 0.8], "r²SCAN+rVV10": [1.18, 1.62, -4.9, -1.9, 0.2], "optB88-vdW": [1.1, 1.54, -4.0, -1.1, 0.9], "RPBE": [1.02, 1.52, -3.9, -1.0, 1.0], "bonds_at_the_saddle": "Si–Cl 2.08 Å", "log10_prefactor": 12.4}, {"step": "SiCl4* → SiCl4(g)", "times": "1/2", "rev-vdW-DF2": [0.95, 0.95, 6.8, 8.4, 9.4], "r²SCAN+rVV10": [1.14, 1.14, 4.7, 6.6, 8.0], "optB88-vdW": [0.99, 0.99, 6.4, 8.0, 9.1], "RPBE": [-0.09, 0.0, 13.0, 13.1, 13.1], "log10_prefactor": 16.7}]}, {"dose": "SiH3CH3", "sum": "0.03226 Ni31Si12(s) + 5/2 SiH3CH3(g) → NiSi2(s) + 5/2 H2(g) + 5/2 CH4(g) + 0.8871 Si*", "steps": [{"step": "SiH3CH3(g) → SiH3CH3*", "times": "5/2", "rev-vdW-DF2": [-1.8, 0.0, 5.1, 5.0, 5.0], "r²SCAN+rVV10": [-2.1, 0.0, 5.1, 5.0, 5.0], "optB88-vdW": [-1.67, 0.0, 5.1, 5.0, 5.0], "RPBE": [-1.05, 0.0, 5.1, 5.0, 5.0]}, {"step": "SiH3CH3* → SiH2CH3* + H*", "times": "5/2", "rev-vdW-DF2": [-0.46, 0.19, 11.5, 11.9, 12.1], "r²SCAN+rVV10": [-0.55, 0.22, 11.2, 11.6, 11.8], "optB88-vdW": [-0.32, 0.21, 11.3, 11.6, 11.9], "RPBE": [-0.39, 0.17, 11.7, 12.0, 12.2], "bonds_at_the_saddle": "Si–H 2.19 Å", "log10_prefactor": 13.5}, {"step": "SiH2CH3* → SiHCH3* + H*", "times": "5/2", "rev-vdW-DF2": [0.37, 0.37, 9.8, 10.5, 11.0], "r²SCAN+rVV10": [0.42, 0.42, 9.3, 10.1, 10.6], "optB88-vdW": [0.39, 0.39, 9.5, 10.3, 10.7], "RPBE": [0.34, 0.34, 10.1, 10.7, 11.1], "bonds_at_the_saddle": "Si–H 2.38 Å", "log10_prefactor": 13.7}, {"step": "SiHCH3* → SiCH3* + H*", "times": "5/2", "rev-vdW-DF2": [0.05, 0.3, 10.7, 11.2, 11.6], "r²SCAN+rVV10": [0.06, 0.33, 10.3, 10.9, 11.3], "optB88-vdW": [0.08, 0.33, 10.4, 10.9, 11.3], "RPBE": [-0.04, 0.27, 11.0, 11.5, 11.8], "bonds_at_the_saddle": "Si–H 2.33 Å", "log10_prefactor": 13.8}, {"step": "SiCH3* → CH3* + Si*", "times": "5/2", "rev-vdW-DF2": [0.39, 0.92, 3.4, 5.0, 6.2], "r²SCAN+rVV10": [0.52, 1.13, 1.1, 3.2, 4.6], "optB88-vdW": [0.4, 0.92, 3.4, 5.1, 6.2], "RPBE": [0.49, 0.94, 3.1, 4.9, 6.0], "bonds_at_the_saddle": "C–Si 2.45 Å", "log10_prefactor": 13.1}, {"step": "0.02 Ni31Si12(s) + Si* → 0.62 NiSi2(s)", "times": "1.613", "reaction_energy_eV": {"rev-vdW-DF2": 0.24, "r²SCAN+rVV10": 0.12, "optB88-vdW": 0.25, "RPBE": 0.32}}, {"step": "CH3* + H* → CH4*", "times": "5/2", "rev-vdW-DF2": [-0.26, 0.57, 8.0, 9.1, 9.9], "r²SCAN+rVV10": [-0.22, 0.65, 7.1, 8.4, 9.3], "optB88-vdW": [-0.35, 0.56, 8.1, 9.2, 9.9], "RPBE": [-0.47, 0.45, 9.3, 10.2, 10.8], "bonds_at_the_saddle": "C–H 1.71 Å", "log10_prefactor": 14.1}, {"step": "CH4* → CH4(g)", "times": "5/2", "rev-vdW-DF2": [0.25, 0.25, 11.2, 11.5, 11.7], "r²SCAN+rVV10": [0.36, 0.36, 10.1, 10.6, 10.9], "optB88-vdW": [0.26, 0.26, 11.2, 11.5, 11.7], "RPBE": [-0.08, 0.0, 13.0, 13.1, 13.1], "log10_prefactor": 13.8}, {"step": "2 H* → H2*", "times": "5/2", "rev-vdW-DF2": [-0.04, 0.4, 9.3, 10.1, 10.7], "r²SCAN+rVV10": [-0.05, 0.37, 9.7, 10.4, 10.9], "optB88-vdW": [-0.09, 0.4, 9.4, 10.2, 10.7], "RPBE": [-0.01, 0.47, 8.7, 9.6, 10.2], "bonds_at_the_saddle": "H–H 1.59 Å", "log10_prefactor": 13.7}, {"step": "H2* → H2(g)", "times": "5/2", "rev-vdW-DF2": [0.58, 0.58, 9.0, 9.9, 10.6], "r²SCAN+rVV10": [0.73, 0.73, 7.4, 8.6, 9.5], "optB88-vdW": [0.52, 0.52, 9.7, 10.5, 11.1], "RPBE": [0.37, 0.37, 11.2, 11.7, 12.1], "log10_prefactor": 15.0}]}]}, "competing_reactions": {"fastest_steps_of_each_reactant_and_ligand": {"Ni(tmeda)Cl2*": [{"step": "Ni(tmeda)Cl2* → NiCl2* + tmeda*", "values": "as above"}, {"step": "Ni(tmeda)Cl2* → Ni(tmeda)Cl* + Cl*", "rev-vdW-DF2": [-1.38, 0.33, 10.1, 10.7, 11.2], "r²SCAN+rVV10": [-1.44, 0.03, 13.0, 13.1, 13.1], "optB88-vdW": [-1.18, 0.28, 10.6, 11.2, 11.5], "RPBE": [-0.93, 0.26, 10.9, 11.3, 11.7], "bonds_at_the_saddle": "Ni–Cl 3.02 Å", "log10_prefactor": 13.6}, {"step": "Ni(tmeda)Cl2* → Ni(CH3N(CH3)CH2CHN(CH3)CH3)Cl2* + H*", "rev-vdW-DF2": [-0.89, 0.75, 8.5, 9.6, 10.4], "r²SCAN+rVV10": [-0.89, 0.9, 6.9, 8.2, 9.2], "optB88-vdW": [-0.69, 0.86, 7.2, 8.5, 9.5], "RPBE": [-0.22, 1.0, 5.7, 7.3, 8.4], "bonds_at_the_saddle": "C–H 1.89 Å", "log10_prefactor": 16.1}, {"step": "Ni(tmeda)Cl2* → Ni(tmeda)Cl2(g)", "rev-vdW-DF2": [2.59, 2.59, -9.0, -4.4, -1.2], "r²SCAN+rVV10": [2.32, 2.32, -6.1, -2.0, 0.9], "optB88-vdW": [2.69, 2.69, -10.1, -5.3, -1.9], "RPBE": [0.89, 0.89, 9.1, 10.6, 11.6], "log10_prefactor": 18.4}], "SiH3CH3*": [{"step": "SiH3CH3* → SiH2CH3* + H*", "values": "as above"}, {"step": "SiH3CH3* → SiH3* + CH3*", "rev-vdW-DF2": [-0.04, 0.93, 3.2, 4.8, 6.0], "r²SCAN+rVV10": [-0.16, 0.93, 3.1, 4.8, 6.0], "optB88-vdW": [0.1, 0.99, 2.5, 4.3, 5.5], "RPBE": [0.16, 1.12, 1.2, 3.2, 4.6], "bonds_at_the_saddle": "C–Si 3.36 Å", "log10_prefactor": 13.0}, {"step": "SiH3CH3* → SiH3CH3(g)", "rev-vdW-DF2": [1.8, 1.8, -2.4, 0.9, 3.1], "r²SCAN+rVV10": [2.1, 2.1, -5.6, -1.8, 0.9], "optB88-vdW": [1.67, 1.67, -1.0, 2.0, 4.1], "RPBE": [1.05, 1.05, 5.6, 7.5, 8.7], "log10_prefactor": 16.7}], "tmeda*": [{"step": "tmeda* → CH3N(CH3)CH2CHN(CH3)CH3* + H*", "rev-vdW-DF2": [0.39, 1.18, 2.7, 4.7, 6.0], "r²SCAN+rVV10": [0.36, 1.16, 3.0, 4.8, 6.2], "optB88-vdW": [0.49, 1.34, 1.1, 3.3, 4.9], "RPBE": [0.48, 1.32, 1.3, 3.5, 5.0], "bonds_at_the_saddle": "C–H 1.54 Å", "log10_prefactor": 15.1}, {"step": "tmeda* → tmeda(g)", "values": "as above"}]}, "the_precursor_alone": {"about": "One dose and purge of the precursor on the clean face at 400 °C, in rev-vdW-DF2's simulation.", "gases_given_off_less_taken_up_per_nm2": {"Ni(tmeda)Cl2(g)": -15, "tmeda(g)": 12, "H2(g)": 5.1, "SiCl4(g)": 5.0, "HCl(g)": 2.4, "HCN(g)": 1.5, "CH3N(CH3)CHCHN(CH3)CH3(g)": 1.4}, "left_on_each_nm2": {"Ni*": 3.8, "NiCl2*": 2.8, "C2*": 1.2, "Cl*": 0.53, "NiCl*": 0.11}, "one_of_its_routes": "Ni(tmeda)Cl2(g) → NiCl2* + tmeda(g)", "steps": [{"step": "Ni(tmeda)Cl2(g) → Ni(tmeda)Cl2*", "values": "as above"}, {"step": "Ni(tmeda)Cl2* → NiCl2* + tmeda*", "values": "as above"}, {"step": "tmeda* → tmeda(g)", "values": "as above"}]}, "by_thermodynamics": {"about": "Each reactant's most favourable overall reaction by itself or with the film, whatever its rate, among the calculated solids and this network's gases, by rev-vdW-DF2's free energy at 300 °C.", "Ni(tmeda)Cl2": {"reaction": "74/7 Ni2Si(s) + Ni(tmeda)Cl2(g) → 5/7 Ni31Si12(s) + 1/2 Si3N4(s) + 2 C(s) + 1/2 SiCl4(g) + 4 CH4(g)", "electronic energy, and free energy at 200, 300 and 400 °C with each gas at 1 bar, in eV": {"rev-vdW-DF2": [-4.79, -7.53, -8.01, -8.48], "r²SCAN+rVV10": [-4.49, -7.23, -7.71, -8.18], "optB88-vdW": [-5.32, -8.06, -8.54, -9.01], "RPBE": [-4.91, -7.65, -8.13, -8.6]}, "agreement": "The functionals agree on the sign at 300 °C, where they differ by up to 0.83 eV, or 10% of its mean size."}, "SiH3CH3": {"reaction": "SiH3CH3(g) → SiC(s) + 3 H2(g)", "electronic energy, and free energy at 200, 300 and 400 °C with each gas at 1 bar, in eV": {"rev-vdW-DF2": [-0.01, -1.2, -1.38, -1.57], "r²SCAN+rVV10": [0.08, -1.11, -1.29, -1.48], "optB88-vdW": [0.03, -1.17, -1.35, -1.53], "RPBE": [0.6, -0.59, -0.77, -0.96]}, "agreement": "The functionals agree on the sign at 300 °C, where they differ by up to 0.61 eV, or 51% of its mean size."}}, "decomposition_in_the_gas": {"method": "Single points in Gaussian bases in our DFT code, on PBE0-D3(BJ) structures, for the single steps that a search with the learned potential OrbMol-v2 found likeliest. Saddles have transition-state theory's rates, and bonds that break without one a ceiling, from rejoining at every collision. The rates are for 10 Pa of the vapour in 100 Pa of N2, and are forward ones alone, so less is lost where the products rejoin. Surfaces, chains and routes of several steps aren't counted, and can be far faster. Against 5 measured rates of silanes' and aluminium alkyls' eliminations at high pressure, the rates were off by a mean factor of 18.1 in ωB97M-V, 19.8 in PBE0-D3(BJ) and 86.0 in r²SCAN-D4. As free-energy barriers, in ωB97M-V, 8 differences between them of over 0.2 eV (0.68 on average) were 29% off, and 100% had the right sign. So ωB97M-V missed our pass mark (tenfold, with differences under 50% off and 85% right in sign). No transition metal's rate was checked, nor the slowing at low pressure. These rates aren't in the simulation.", "Ni(tmeda)Cl2": {"fastest_at_400_°C": "Ni(tmeda)Cl2 → NiCl2 + tmeda", "doubts": ["Some of these results are doubtful; see the notes after them."], "log10 of a ceiling on the calculated channels' forward rate per second at 200, 300 and 400 °C": {"ωB97M-V": [-6.5, -2.2, 0.9], "PBE0-D3(BJ)": [-5.7, -1.5, 1.4], "r²SCAN-D4": [-5.7, -1.4, 1.5], "ωB97M(2)": [-7.6, -3.0, 0.1], "CCSD(T)": [-9.4, -4.5, -1.1]}, "notes_on_the_results": {"doubts": ["ωB97M-V's energy of Ni(tmeda)Cl2 → NiCl2 + tmeda is 26 kJ/mol below CCSD(T)'s 269 (both electronic), so the main value is unsure."]}}, "SiH3CH3": {"fastest_at_400_°C": "SiH3CH3 → SiHCH3 + H2", "doubts": ["This molecule is one of the check's. At 915 °C and high pressure, ωB97M-V's rate for single molecules is 1.8 times too slow."], "log10 of the calculated channels' forward rate per second at 200, 300 and 400 °C": {"ωB97M-V": [-14.1, -9.2, -5.7], "PBE0-D3(BJ)": [-12.9, -8.2, -4.9], "r²SCAN-D4": [-12.6, -7.9, -4.7], "ωB97M(2)": [-15.1, -10.0, -6.4], "CCSD(T)": [-14.6, -9.5, -6.0]}}}}, "simulated_growth": {"about": "Simulated every 25 °C. Growth is the metal's atoms a nm² in the last cycle, and counts from 0.15. It's unlimited, as in chemical vapour deposition, if it's over 30 or if a dose of the precursor by itself still deposits over a quarter as much after 200 to 1,900 s of it, on the shared steps, which lack any traps or routes that this cycle's add. That deposit may then still be changing, by tenfold or more. What one reactant deposits otherwise is named at about that share, and etching is a net loss of the metal. Such rates assume an endless supply of gas. Self-limited growth needn't be saturated, since the cycle may clear the residues that stop a reactant by itself. A window is where growth is self-limited, the metal's share of the deposit is within 9 at.% of the film's, the precursor doesn't go on depositing with its residues, and no foreign solid is named. One is named only if it's favoured at the end of every dose (in unlimited growth, of the precursor's), among the elements and the incomplete set of compounds, nearly all binary, that were calculated. The face also has to hold over one atom a nm² of each of its foreign elements, even if only in whole ligands, so a solid may be favoured within a window too. Of several, the one that gains most for each of its atoms is named, though another may be more stable. All four functionals put every checked deposition from a halide, a carbonyl or RuO4 too far uphill, by about half of its enthalpy's mean size, so a lack of growth, or etching, may be false even where they agree.", "doubt": "Any metal from the precursor by itself grows at this compound face's rates, though it would soon cover the face, so such growth may be false. The precursor's carbon has no sink in the model's main runs, so any that stays shuts the face, and limits the growth by assumption. A lack of deposition by the precursor alone, or a window's upper end, is therefore no sign that it's stable. In the other limit, if its carbon can also become graphite with no barrier, which may be too easy, the precursor alone first goes on depositing at 350 °C in rev-vdW-DF2. Only bare C atoms and chains become graphite, so any other fragments can jam the face, and delay that by over 100 K. NiCl2 leaves as fast as its vapour pressure in the model allows at 350 to 375 °C in r²SCAN+rVV10. That rate is an upper bound, and the pressure can be several powers of ten off, so any etching, onset or end of growth there is unsure. Each functional takes free Ni(tmeda)Cl2 at its own lowest spin, with 0 unpaired electrons in rev-vdW-DF2, but 2 in r²SCAN+rVV10 and 2 in RPBE. On the face they all began from rev-vdW-DF2's spin, so one that favours another may bind it too weakly, by up to several tenths of an eV. In rev-vdW-DF2 at 50 to 400 °C a dose converts or removes nearly all of the main solid in the one layer within reach, so with a deeper reach it might go on. Near or below the simulated amounts of Si*, DFT's layers rebuild the face or react, so their saturation is unsure, and a real face may go on reacting.", "rev-vdW-DF2": {"outcomes": {"50 to 100 °C": "self-limited growth, off the film's composition; a dose converts or removes nearly all of the main solid within reach, so the amounts may depend on that assumed depth", "125 to 300 °C": "self-limited growth, off the film's composition, with solid C favoured; a dose converts or removes nearly all of the main solid within reach, so the amounts may depend on that assumed depth", "325 to 625 °C": "unlimited growth, off the film's composition, with solid C favoured; a dose converts or removes nearly all of the main solid within reach, so the amounts may depend on that assumed depth", "650 °C": "unlimited growth, off the film's composition, with solid C favoured"}, "°C": [100, 150, 200, 250, 300, 350, 400], "Ni in a cycle": [21, 23, 27, 28, 29, 40, 45], "Si in a cycle": [41, 46, 54, 56, 58, 80, 90], "Ni from the precursor alone, with no sink for its carbon": [0, 0, 0.014, 0.013, 0.073, 0.71], "Ni from the precursor alone, if its residues can form solids, and its carbon graphite, with no barrier": [0, 0, 0.014, 0.012, 0.074, 0.73], "C left in broken ligands by its first dose": [0.017, 0, 0.73]}, "r²SCAN+rVV10": {"outcomes": {"50 to 75 °C": "self-limited growth, with solid C favoured", "100 to 350 °C": "self-limited growth, off the film's composition, with solid C favoured; a dose converts or removes nearly all of the main solid within reach, so the amounts may depend on that assumed depth", "375 to 650 °C": "unlimited growth, off the film's composition, with solid C favoured; a dose converts or removes nearly all of the main solid within reach, so the amounts may depend on that assumed depth"}, "°C": [100, 150, 200, 250, 300, 350, 400], "Ni in a cycle": [9.9, 22, 22, 26, 29, 30, 36], "Si in a cycle": [14, 43, 45, 51, 57, 60, 72], "Ni from the precursor alone, with no sink for its carbon": [0, 0, 0, 0.021, 0, 0.011, 0.044], "Ni from the precursor alone, if its residues can form solids, and its carbon graphite, with no barrier": [0, 0, 0, 0.019, 0, 0.011, 0.045], "where_the_layer_swings_from_cycle_to_cycle_so_that_the_last_ones'_mean_is_given": "125 °C", "C left in broken ligands by its first dose": [0, 0.012, 0.01, 0.22, 0.99, 2.2]}, "optB88-vdW": {"outcomes": {"50 to 125 °C": "self-limited growth, off the film's composition; a dose converts or removes nearly all of the main solid within reach, so the amounts may depend on that assumed depth", "150 to 250 °C": "self-limited growth, off the film's composition, with solid C favoured; a dose converts or removes nearly all of the main solid within reach, so the amounts may depend on that assumed depth", "275 to 650 °C": "unlimited growth, off the film's composition, with solid C favoured; a dose converts or removes nearly all of the main solid within reach, so the amounts may depend on that assumed depth"}, "°C": [100, 150, 200, 250, 300, 350, 400], "Ni in a cycle": [21, 25, 26, 28, 41, 44, 43], "Si in a cycle": [43, 50, 53, 56, 82, 87, 87], "Ni from the precursor alone, with no sink for its carbon": [0, 0, 0, 0, 0.022, 0.075, 0.26], "Ni from the precursor alone, if its residues can form solids, and its carbon graphite, with no barrier": [0, 0, 0, 0, 0.022, 0.076, 0.27], "C left in broken ligands by its first dose": [0, 0, 0, 0.01, 0.15, 0.65, 1.5]}, "RPBE": {"outcomes": {"50 °C": "self-limited growth, with solid C favoured", "75 °C": "self-limited growth, off the film's composition, with solid C favoured; a dose converts or removes nearly all of the main solid within reach, so the amounts may depend on that assumed depth", "100 to 200 °C": "self-limited growth, off the film's composition; a dose converts or removes nearly all of the main solid within reach, so the amounts may depend on that assumed depth", "225 to 650 °C": "self-limited growth, off the film's composition, with solid C favoured; a dose converts or removes nearly all of the main solid within reach, so the amounts may depend on that assumed depth"}, "°C": [100, 150, 200, 250, 300, 350, 400], "Ni in a cycle": [17, 19, 20, 19, 18, 18, 18], "Si in a cycle": [34, 39, 40, 38, 36, 36, 37], "Ni from the precursor alone, with no sink for its carbon": [0, 0, 0, 0, 0, 0, 0], "Ni from the precursor alone, if its residues can form solids, and its carbon graphite, with no barrier": [0, 0, 0, 0, 0, 0, 0], "C left in broken ligands by its first dose": [0, 0, 0, 0, 0, 0, 0]}, "rev-vdW-DF2, if every adsorbate crowds every other": {"50 to 175 °C": "no growth of Ni2Si", "200 °C": "no growth of Ni2Si, with solid C favoured", "225 to 650 °C": "no growth of Ni2Si"}, "rev-vdW-DF2, if a metal atom can join or leave the film with one halogen, as at a kink": {"50 to 100 °C": "self-limited growth, off the film's composition; a dose converts or removes nearly all of the main solid within reach, so the amounts may depend on that assumed depth", "125 to 300 °C": "self-limited growth, off the film's composition, with solid C favoured; a dose converts or removes nearly all of the main solid within reach, so the amounts may depend on that assumed depth", "325 to 625 °C": "unlimited growth, off the film's composition, with solid C favoured; a dose converts or removes nearly all of the main solid within reach, so the amounts may depend on that assumed depth", "650 °C": "unlimited growth, off the film's composition, with solid C favoured"}}, "one_simulated_cycle": {"about": "Cycle 100 of rev-vdW-DF2's simulation at 175 °C, on each nm². Only the largest amounts are given.", "doses": [{"dose": "Ni(tmeda)Cl2", "gases_given_off_less_taken_up": {"Ni(tmeda)Cl2(g)": -25, "tmeda(g)": 25, "SiCl4(g)": 6.1, "SiCl2(g)": 3.2, "SiHCl3(g)": 1.9, "CH3N(CH3)CHCHN(CH3)CH3(g)": 0.24, "C2H2(g)": 0.017}, "left_after_its_purge": {"SiCl3*": 3.2, "C2*": 2.4, "NiCl2*": 2.0, "Cl*": 1.2}, "change_in_solids": {"NiSi2(s)": -5.0, "Ni31Si12(s)": 0.85, "Ni2Si(s)": 0.4, "Ni3Si(s)": 0.36}}, {"dose": "SiH3CH3", "gases_given_off_less_taken_up": {"H2(g)": 72, "SiH3CH3(g)": -68, "CH4(g)": 61, "SiCl2(g)": 2.5, "C2H4(g)": 2.5, "SiHCl3(g)": 1.7, "SiCl3CH3(g)": 1.3}, "left_after_its_purge": {"Si*": 15, "C2*": 1.1, "CHC*": 1.1, "Cl*": 0.42, "CH2C*": 0.1}, "change_in_solids": {"NiSi2(s)": 30, "Ni31Si12(s)": -0.85, "Ni2Si(s)": -0.4, "Ni3Si(s)": -0.36}}]}, "simulated_window_up_to_400_°C": {"rev-vdW-DF2": "none", "r²SCAN+rVV10": "none", "optB88-vdW": "none", "RPBE": "none", "agreement": "No functional has one.", "rev-vdW-DF2, if every adsorbate crowds every other": "none", "rev-vdW-DF2, if a metal atom can join or leave the film with one halogen, as at a kink": "none", "self-limited growth, without the window's other conditions": {"rev-vdW-DF2": "50 to 300 °C", "r²SCAN+rVV10": "50 to 350 °C", "optB88-vdW": "50 to 250 °C", "RPBE": "50 to 400 °C"}}}